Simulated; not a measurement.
{"formula": "AlP", "crystal": "AlP", "space_group": "F-43m", "property": "how much a point defect lowers the lattice thermal conductivity", "of": {"defect": "Sn on P's site", "site": "4c (0.25, 0.25, 0.25)", "charge": -1, "unpaired_electrons": 0, "guest's_distance_from_that_site_in_r²SCAN_Å": 0.0, "masses_amu": {"Sn": 118.7, "P": 31.0}, "1e20_per_cm3_as_percent_of_the_atoms": 0.2}, "series": ["Defects on P's site in AlP, at a charge of −1, as scatterers of heat", "Sn on P's site in AlP, at each charge, as a scatterer of heat", "Sn on P's site in different crystals, at a charge of −1, as a scatterer of heat"], "method": {"programs": "VASP 6.6.1 for the forces, phono3py 4.13 for three-phonon scattering and the Boltzmann equation, FourPhonon 1.3 for four-phonon scattering, and our own scripts for the sum over the three lowest branches, isotope scattering (by Tamura's formula), relaxations, force constants and T-matrix", "steps": ["The defect's spin and starting structure were taken from a separate search of ours in VASP, among several structures. By that search's energies in r²SCAN, set against HSE06's band edges, this is its stable charge for Fermi levels from 1.33 to 2.28 eV above the valence-band top, in a gap of 2.28 eV.", "It was relaxed in r²SCAN in supercells of 64 and 216 sites, and from r²SCAN's structure in HSE06 and in PBEsol in 64, each at that method's own lattice constants, in a uniform background charge. Since one k-point can distort a defect in the small supercell, r²SCAN relaxed it there with 4 symmetric ones, and the force that one alone then leaves was taken out of the other two methods' relaxations. Its distances and stretching constants are given for the large supercell in r²SCAN, and for the small one in the other two.", "In each of those, force constants were calculated for the guest and its first neighbours, and for any far-moved or spin-bearing atoms and their neighbours, by moves of ±0.02 Å, with symmetry used for equivalent atoms. In r²SCAN's small supercell that was done for the nearest 17 atoms, out to about the second neighbours, and every method takes the outer ones' part from there. HSE06 and PBEsol take the change from the small supercell to the large one from r²SCAN. Further out, to about 11 Å, the change in the force constants comes from the defect's strain and the pure crystal's third-order constants.", "Each phonon's rate of scattering is the T-matrix's, which holds to all orders for one defect in an endless crystal (after Mingo and others, 2010). It's averaged over the defect's orientations, multiplied by the concentration, and added to the phonon's other rates. A rate that is given for a frequency is a weighted mean over the phonons within about 12% of it, each scaled to it as the fourth power (or within about 20% and as the square, for the pure crystal's). So near a sharp resonance it can be far from the rate at that very frequency. Mass and bonds interfere, so their separate parts don't add up to the whole. A resonance here is a frequency at which one scattering channel's phase shift rises through an odd multiple of π/2, where that channel scatters as strongly as it can. It may be sharp or very broad, and is counted only if the shift goes on by at least 0.1π before it falls back. The shifts are found with the crystal's spectrum smoothed over about 0.2% of its highest frequency, so a resonance that needs a sharper feature of that spectrum, such as a flat band's edge, isn't counted. In 200 tests on coarser grids of frequencies and wavevectors, 96% gave the same result within 3%. In the others the lowest resonance moved by up to 60%, or was found on only one grid.", "The pure crystal was relaxed in each method, at 0 K and with no thermal expansion. HSE06's was relaxed in r²SCAN with the hybrid's change in the forces and stress added, as found in a supercell of 64 atoms.", "Its harmonic force constants come from moving each atom by ±0.02 Å, in r²SCAN in a supercell of 216 atoms. HSE06's and PBEsol's are those, plus the method's own difference from r²SCAN in 64 atoms. Each supercell has one k-point, away from Γ, and a cutoff of 420 eV. The dipoles' long-range part has VASP's Born charges in PBEsol, and the electronic permittivity in r²SCAN from our DFT code. It's multiplied by 1.00 in HSE06 and 0.90 in PBEsol, as fitted to their distant force constants.", "Its third- and fourth-order constants were fitted to the forces in small, randomly shaken supercells, in r²SCAN and in PBEsol. HSE06 has no fit of its own. It takes r²SCAN's, with the third order multiplied by 1.00, the ratio of the two methods' cubic forces in one shaken supercell.", "The conductivity is the lattice's alone, with three-phonon, four-phonon and natural isotope scattering, and is a mean over directions unless one is named. Relaxation times were summed over a mesh of 29,791 wavevectors, except in the three lowest branches, which our own script summed over 6,000 distinct ones that crowd towards Γ. There the three- and four-phonon rates are interpolated, with the three-phonon ones near Γ calculated on meshes two and four times as fine. For longer waves than were calculated, both are taken to fall as the square of the frequency. What the full solution of the Boltzmann equation adds to the relaxation times' result was taken from a mesh of 9,261 wavevectors, and the tunnelling between branches was added."], "known_error": "This method missed our pass mark against measurements at 300 K. For 11 impurities that give few free carriers, r²SCAN's added thermal resistivity is typically off by a factor of 1.6, either way, where the mark was 1.5. The worst three are off by 2.5 to 3, and the conductivity itself typically by 22%. Of 21 pairs of their samples that differ clearly, 15 are in the right order. A twelfth impurity gave no result. It's much worse for dopants that give free carriers. For five in Si, 3C-SiC and GaN, the measured added resistivity is typically four times r²SCAN's, and can be far more, probably because the carriers' own scattering is left out. So these values aren't those of a crystal with that many free carriers. The change in the force constants is cut off beyond the nearest atoms, in every method alike. Against r²SCAN's own forces for a frozen sound wave, on ten dopants, that put the bonds' part of the scattering off by about 10% in the middle of the acoustic band, and by a typical factor of 1.5 (2.7 at worst) at the lowest frequencies tested, either way. Against published calculations of 12 defects, r²SCAN's added resistivity is within 40% for nine. For three shallow dopants it's about two to four times smaller than theirs, which we haven't explained."}, "results": {"r²SCAN": {"mean_conductivity_at_300_K_without_free_carriers_W_per_m_K": {"pure": 107, "1e17 per cm³": 107, "1e18 per cm³": 102, "1e19 per cm³": 83.0, "1e20 per cm³": 44.2, "1e21 per cm³": 15.6}, "defects_per_cm3_that_lower_it_by": {"a tenth": 2.6e+18, "half": 5.9e+19}, "with_1e20_defects_per_cm3": {"fall_at_300_K_percent": 59, "added_thermal_resistivity_at_300_K_m_K_per_kW": 13, "conductivity_at_300_K_with_part_of_the_scattering_W_per_m_K": {"the change of mass alone": 49.1, "the change of the bonds alone": 75.8}, "other_conductivities_W_per_m_K": {"at 200 K": {"pure": 195, "with_defects": 60.9}, "at 400 K": {"pure": 73.8, "with_defects": 35.5}, "at 600 K": {"pure": 44.3, "with_defects": 25.5}, "with boundaries that limit free paths to 20 nm, at 300 K": {"pure": 14.5, "with_defects": 10.5}, "with boundaries that limit free paths to 100 nm, at 300 K": {"pure": 37.5, "with_defects": 19.9}, "with boundaries that limit free paths to 1000 nm, at 300 K": {"pure": 76.3, "with_defects": 30.3}}, "below_which_half_of_the_heat_is_carried_by_relaxation_times_at_300_K": {"frequency_THz": {"pure": 3.4}, "free_path_nm": {"pure": 190}}, "mean_scattering_rates_of_phonons_at_300_K_per_ns": {"1 THz": {"by_the_defects": 0.54, "by_their_mass_alone": 0.42, "by_their_bonds_alone": 0.041, "in_the_pure_crystal": 2.7}, "1.5 THz": {"by_the_defects": 4.9, "by_their_mass_alone": 3.0, "by_their_bonds_alone": 0.23, "in_the_pure_crystal": 5.5}, "2 THz": {"by_the_defects": 56, "by_their_mass_alone": 17, "by_their_bonds_alone": 0.95, "in_the_pure_crystal": 6.9}, "3 THz": {"by_the_defects": 120, "by_their_mass_alone": 220, "by_their_bonds_alone": 13, "in_the_pure_crystal": 25}, "4 THz": {"by_the_defects": 100, "by_their_mass_alone": 76, "by_their_bonds_alone": 84, "in_the_pure_crystal": 40}, "6 THz": {"by_the_defects": 100, "by_their_mass_alone": 51, "by_their_bonds_alone": 67, "in_the_pure_crystal": 56}}}, "lowest_resonance": {"frequency_THz": 2.5}, "the_guest's_neighbours": [{"to": "4 Al", "distance_Å": 2.53, "stretching_constant_eV_per_Å2": 8.0}], "P's_neighbours_in_the_pure_crystal": [{"to": "4 Al", "distance_Å": 2.37, "stretching_constant_eV_per_Å2": 6.3}], "principal_stiffnesses_against_moving_that_atom_alone_eV_per_Å2": {"Sn": [12.5, 12.5, 12.5], "P in the pure crystal": [12.5, 12.5, 12.5]}}, "HSE06": {"mean_conductivity_at_300_K_without_free_carriers_W_per_m_K": {"pure": 107, "1e17 per cm³": 106, "1e18 per cm³": 101, "1e19 per cm³": 81.8, "1e20 per cm³": 44.1, "1e21 per cm³": 15.8}, "defects_per_cm3_that_lower_it_by": {"a tenth": 2.4e+18, "half": 5.9e+19}, "with_1e20_defects_per_cm3": {"fall_at_300_K_percent": 59, "added_thermal_resistivity_at_300_K_m_K_per_kW": 13, "conductivity_at_300_K_with_part_of_the_scattering_W_per_m_K": {"the change of mass alone": 49.1, "the change of the bonds alone": 75.4}, "other_conductivities_W_per_m_K": {"at 200 K": {"pure": 194, "with_defects": 61.0}, "at 400 K": {"pure": 73.2, "with_defects": 35.3}, "at 600 K": {"pure": 44.3, "with_defects": 25.4}, "with boundaries that limit free paths to 20 nm, at 300 K": {"pure": 14.3, "with_defects": 10.4}, "with boundaries that limit free paths to 100 nm, at 300 K": {"pure": 36.7, "with_defects": 19.6}, "with boundaries that limit free paths to 1000 nm, at 300 K": {"pure": 75.0, "with_defects": 29.9}}, "below_which_half_of_the_heat_is_carried_by_relaxation_times_at_300_K": {"frequency_THz": {"pure": 3.2}, "free_path_nm": {"pure": 220}}, "mean_scattering_rates_of_phonons_at_300_K_per_ns": {"1 THz": {"by_the_defects": 0.56, "by_their_mass_alone": 0.43, "by_their_bonds_alone": 0.045, "in_the_pure_crystal": 2.7}, "1.5 THz": {"by_the_defects": 5.3, "by_their_mass_alone": 3.1, "by_their_bonds_alone": 0.26, "in_the_pure_crystal": 5.5}, "2 THz": {"by_the_defects": 67, "by_their_mass_alone": 18, "by_their_bonds_alone": 1.1, "in_the_pure_crystal": 6.8}, "3 THz": {"by_the_defects": 110, "by_their_mass_alone": 210, "by_their_bonds_alone": 17, "in_the_pure_crystal": 24}, "4 THz": {"by_the_defects": 110, "by_their_mass_alone": 72, "by_their_bonds_alone": 93, "in_the_pure_crystal": 42}, "6 THz": {"by_the_defects": 100, "by_their_mass_alone": 49, "by_their_bonds_alone": 70, "in_the_pure_crystal": 55}}}, "lowest_resonance": {"frequency_THz": 2.4}, "the_guest's_neighbours": [{"to": "4 Al", "distance_Å": 2.52, "stretching_constant_eV_per_Å2": 8.3}], "P's_neighbours_in_the_pure_crystal": [{"to": "4 Al", "distance_Å": 2.37, "stretching_constant_eV_per_Å2": 6.5}], "principal_stiffnesses_against_moving_that_atom_alone_eV_per_Å2": {"Sn": [12.5, 12.5, 12.5], "P in the pure crystal": [12.7, 12.7, 12.7]}}, "PBEsol": {"mean_conductivity_at_300_K_without_free_carriers_W_per_m_K": {"pure": 84.3, "1e17 per cm³": 83.7, "1e18 per cm³": 79.5, "1e19 per cm³": 64.8, "1e20 per cm³": 37.7, "1e21 per cm³": 14.3}, "defects_per_cm3_that_lower_it_by": {"a tenth": 2.2e+18, "half": 7.1e+19}, "with_1e20_defects_per_cm3": {"fall_at_300_K_percent": 55, "added_thermal_resistivity_at_300_K_m_K_per_kW": 15, "conductivity_at_300_K_with_part_of_the_scattering_W_per_m_K": {"the change of mass alone": 41.7, "the change of the bonds alone": 61.3}, "other_conductivities_W_per_m_K": {"at 200 K": {"pure": 153, "with_defects": 53.2}, "at 400 K": {"pure": 57.6, "with_defects": 29.6}, "at 600 K": {"pure": 34.6, "with_defects": 20.8}, "with boundaries that limit free paths to 20 nm, at 300 K": {"pure": 12.0, "with_defects": 8.95}, "with boundaries that limit free paths to 100 nm, at 300 K": {"pure": 28.6, "with_defects": 16.5}, "with boundaries that limit free paths to 1000 nm, at 300 K": {"pure": 57.2, "with_defects": 25.1}}, "below_which_half_of_the_heat_is_carried_by_relaxation_times_at_300_K": {"frequency_THz": {"pure": 2.6}, "free_path_nm": {"pure": 310}}, "mean_scattering_rates_of_phonons_at_300_K_per_ns": {"1 THz": {"by_the_defects": 0.79, "by_their_mass_alone": 0.55, "by_their_bonds_alone": 0.075, "in_the_pure_crystal": 3.0}, "1.5 THz": {"by_the_defects": 9.7, "by_their_mass_alone": 4.4, "by_their_bonds_alone": 0.46, "in_the_pure_crystal": 6.0}, "2 THz": {"by_the_defects": 250, "by_their_mass_alone": 32, "by_their_bonds_alone": 2.1, "in_the_pure_crystal": 7.8}, "3 THz": {"by_the_defects": 84, "by_their_mass_alone": 120, "by_their_bonds_alone": 71, "in_the_pure_crystal": 37}, "4 THz": {"by_the_defects": 100, "by_their_mass_alone": 47, "by_their_bonds_alone": 100, "in_the_pure_crystal": 71}, "6 THz": {"by_the_defects": 79, "by_their_mass_alone": 38, "by_their_bonds_alone": 62, "in_the_pure_crystal": 87}}}, "lowest_resonance": {"frequency_THz": 2.2}, "the_guest's_neighbours": [{"to": "4 Al", "distance_Å": 2.52, "stretching_constant_eV_per_Å2": 7.9}], "P's_neighbours_in_the_pure_crystal": [{"to": "4 Al", "distance_Å": 2.37, "stretching_constant_eV_per_Å2": 6.3}], "principal_stiffnesses_against_moving_that_atom_alone_eV_per_Å2": {"Sn": [11.6, 11.6, 11.6], "P in the pure crystal": [11.8, 11.8, 11.8]}}}, "agreement": "At 300 K, 1e20 of these defects per cm³ lower the mean conductivity by 59% in r²SCAN, 59% in HSE06 and 55% in PBEsol. So the methods agree closely on the added resistivity, whose largest value is 1.10 times the smallest. Beside that of the P that it replaces, the guest's mean stiffness is the same in r²SCAN, 1% lower in HSE06 and 2% lower in PBEsol. In every method the change of mass alone scatters more than that of the bonds. The lowest resonance is at 2.5 THz in r²SCAN, 2.4 THz in HSE06 and 2.2 THz in PBEsol.", "structure": {"host": {"cell_in_Å": {"r²SCAN": {"a": 5.473}, "HSE06": {"a": 5.47}, "PBEsol": {"a": 5.471}}, "sites_in_r²SCAN": [["Al", "4a", 0.0, 0.0, 0.0], ["P", "4c", 0.25, 0.25, 0.25]], "starting_structure": "a measured one from the Crystallography Open Database"}, "the_guest's_place_in_r²SCAN_as_fractions_of_the_cell": [0.25, 0.25, 0.25], "nearby_atoms_in_r²SCAN_in_Å_from_the_guest_with_x_along_a_and_y_in_the_plane_of_a_and_b": [["Sn", 0.0, 0.0, 0.0], ["Al", -1.46, -1.46, -1.46], ["Al", 1.46, 1.46, -1.46], ["Al", 1.46, -1.46, 1.46], ["Al", -1.46, 1.46, 1.46], ["P", 2.79, 2.79, -0.01], ["P", -2.78, -2.78, -0.01], ["P", -2.79, -0.01, -2.79], ["P", 0.01, 2.79, -2.79], ["P", 2.79, -0.01, 2.79], ["P", 0.01, -2.78, 2.78], ["P", 2.79, -2.79, 0.01], ["P", -0.01, -2.79, -2.79], ["P", 2.79, 0.01, -2.79], ["P", -2.79, 2.79, 0.01], ["P", -2.78, 0.01, 2.78], ["P", -0.01, 2.79, 2.79]]}, "notes": {"on all the methods": ["These values are for this defect alone, spread at random, with no clusters or precipitates. The higher concentrations may be far more than the crystal can dissolve.", "A charged defect comes with free carriers or with other defects that balance its charge, and their own scattering is left out, as is any heat that carriers conduct. For a shallow dopant, the free carriers can scatter more than the dopant does.", "The charge's pull on the ions is included only within the supercell. In 16 tests in r²SCAN, carrying it on to 11 Å by Coulomb's law typically raised the added resistivity by about 10% (from −4 to +21%), so it's probably a little low here, unless other charges screen that pull. The rates at the lowest frequencies typically rose by half, and at most nearly threefold, while some others fell. In 56 more tests it moved the lowest resonance by over 10% in about a tenth, and at most by a factor of two.", "Spin–orbit coupling is left out.", "In r²SCAN, the added resistivity at 1e20 per cm³ changes by 0.16% without the finest mesh of wavevectors, by relaxation times, and by 5.7% if the second neighbours' own force constants come from the strain alone.", "The pure crystal's own force constants and scattering rates were calculated once beforehand, in 86 core-hours, which the runs below leave out.", "VASP prints its BRMIX warning once in a charged cell's first, rough run, since that starts from neutral atoms' density. That one is harmless."]}, "run_times": ["r²SCAN relaxation in VASP, 2 runs (64 to 216 atoms): 244 to 1,090 s each on 32 vCPUs (AMD EPYC).", "r²SCAN relaxation in VASP (64 atoms): 45 s on 16 vCPUs (AMD EPYC).", "r²SCAN force constants in VASP (64 atoms): 518 s on 16 vCPUs (AMD EPYC).", "the change in the force constants, and the supercell's stability, 4 runs: 2 to 3 s each on 4 vCPUs (AMD EPYC).", "r²SCAN force constants in VASP, 2 runs (216 atoms): 1,237 to 3,494 s each on 32 vCPUs (AMD EPYC).", "the T-matrix, and the Boltzmann equation in phono3py, 3 runs: 439 to 477 s each on 16 vCPUs (AMD EPYC).", "the scattering's phase shifts, for any resonances, 3 runs: 75 to 88 s each on 16 vCPUs (Intel Xeon).", "HSE06 relaxation in VASP (64 atoms): 270 s on 16 vCPUs (Intel Xeon).", "HSE06 force constants in VASP (64 atoms): 991 s on 16 vCPUs (AMD EPYC).", "PBEsol relaxation in VASP (64 atoms): 56 s on 16 vCPUs (Intel Xeon).", "PBEsol force constants in VASP (64 atoms): 138 s on 16 vCPUs (Intel Xeon)."]}